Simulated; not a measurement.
{"formula": "BaMg2Ga2N4", "space_group": "Cm", "property": "refractive index and optical absorption", "method": {"name": "r²SCAN by independent particles, moved to HSE06's gap, without excitons, local fields, phonons or spin–orbit coupling", "program": "our DFT code", "known_error": "In our tests on 54 crystals with direct gaps over 1.2 eV, it missed the refractive index measured below the gap by 3% on average, while Abbe numbers were about a quarter too high, and absorption near the edge was often only half the measured."}, "notes": ["The onsets share the error of HSE06's gap. In our tests on 150 semiconductors to which it gave 1 to 4 eV, HSE06 missed the measured gap by 0.3 eV on average, and was up to about 1 eV too narrow in ionic ones.", "The remaining notes are on the crystal's structure and ground state.", "The gap in r²SCAN is typically 20 to 30% too narrow, by our tests."], "values": {"refractive_index_at_long_wavelengths": 2.31, "electronic_permittivity": 5.35, "refractive_index_at_589_nm": 2.42, "refractive_index_at_589_nm_by_polarisation": {"nearly perpendicular to the ab plane": 2.41, "along b": 2.41, "at 7° from a": 2.44}, "birefringence_at_long_wavelengths": 0.029, "birefringence_at_589_nm": 0.036, "abbe_number": 16, "onset_of_direct_absorption_at_1_per_μm_eV": 3.17, "onset_above_band_gap_eV": 0.02, "onset_of_direct_absorption_at_10_per_μm_eV": 3.68, "direct_absorption_at_589_nm_per_μm": 0, "efficiency_of_an_ideal_solar_cell_0.5_μm_thick_by_direct_absorption_percent": 3.0}, "structure": {"cell": {"a": 11.835, "b": 3.412, "c": 8.397, "beta": 134.81}, "sites": [["Ba", "2a", 0, 0, 0], ["Mg", "2a", 0.1766, 0, 0.5504], ["Mg", "2a", 0.636, 0, 0.8142], ["Ga", "2a", 0.3692, 0, 0.1799], ["Ga", "2a", 0.813, 0, 0.4547], ["N", "2a", 0.2498, 0, 0.8574], ["N", "2a", 0.3962, 0, 0.6272], ["N", "2a", 0.5958, 0, 0.3595], ["N", "2a", 0.7859, 0, 0.1969]], "relaxed_in": "r²SCAN", "starting_structure": "a calculated one, made by putting other elements into a structure from the Materials Project or the Crystallography Open Database and relaxing it with the learned potential PET-OMat"}, "ground_state": {"method": "r²SCAN", "program": "our DFT code", "energy_above_hull_meV_per_atom": 0, "magnetic_order": "none"}, "repeats": [{"of": "an absorption spectrum", "report": ["Optical spectrum by independent particles, in VASP with r²SCAN, on the structure that r²SCAN relaxed in our DFT code, without excitons, local fields, phonons or spin–orbit coupling. It takes from our DFT code what the highest bands add to ε₁. VASP's own direct gap at our DFT code's k-point is 2.48 eV, against 2.49 in our DFT code. VASP's spectrum is moved to the first run's gaps in HSE06, which weren't repeated here. VASP's usual k-meshes left some of the spectrum's values unsettled, so they are all from a denser run.", "It gives: Kane energy of the transition across the least direct gap, 8.48 eV; photon energy at which absorption reaches 1 per μm, 3.26 eV; height of the onset of absorption above the band gap, 0.11 eV; absorption coefficient at 589 nm, 0.00 per μm; spread of the onset of absorption between polarisations, 0.03 eV; refractive index at 589 nm, 2.42; birefringence at 589 nm, 0.036; electronic permittivity by independent particles, 5.38; Abbe number, 16.3; long-wave birefringence by independent particles, 0.029; limiting solar efficiency of a film 500 nm thick, 2.5%."]}], "notes_on_the_results": {"notes": ["Every transition is moved up by 0.66 eV, which makes the least direct gap 3.15 eV, as in HSE06. That is also its band gap.", "The transition across r²SCAN's least direct gap, at Γ, is allowed: its Kane energy 2|p|²/m is 8.49 eV, as a mean over polarisations. That is summed over the 3 transitions within about 0.03 eV of the lowest.", "The polarisations' onsets lie close together: their spread, from where one reaches 1 per μm to where all do, is 0.01 eV.", "Up to 10 eV, the mean ε₂, smoothed, has peaks of 6.4 at 5.2 eV, 5.9 at 7.2 eV and 6.5 at 8.5 eV.", "Sunlight (AM1.5G) offers 1.2 mA/cm² above the band gap of 3.15 eV, of which a film 500 nm thick on a mirror, with no reflection at its front, absorbs 1.1. With only the radiative loss of a perfect absorber with that gap, a film's efficiency would be 3.0%."]}, "run_times": {"this_property": ["Our DFT code, HSE06 single point with band energies (9 atoms, 81 k-points, bands at 4 k-points): 14 s on 16 vCPUs (AMD EPYC).", "Our DFT code, r²SCAN single point with independent-particle optics, 2 runs (9 atoms, 160 k-points): 14 s (1 k-point for the optics, 19 empty bands) and 3.8 min (32 empty bands) on 4 vCPUs (AMD EPYC).", "Together these used 20 vCPU-minutes."]}}